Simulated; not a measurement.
{"series": "A molecule breaks one of a surface atom's bonds (the etchant: FNO; the proton's relay: none; the surface: β-Si₃N₄(0001) with 6.0 NH₂ and 6.0 NH per nm²; the site: 1; the atom's end groups at first: F; the kind of bond: one to the solid; the earlier steps' gas: HF)", "what_changes": "the number of earlier steps on that atom", "about": "These values are gathered from the members' own records, and the series may have further members that aren't given here. A pair of members is compared in the methods that have both. The methods disagree on it if two put it in opposite orders, each by more than any stated margin, and it's otherwise too close to tell if one is within that margin. Signs are counted likewise. A percentage is null where the mean size is within the margin. Agreement between methods doesn't show that they're right.", "quantities": [{"quantity": "the barrier from the lowest earlier minimum on the surface to the saddle, in eV", "methods_and_checks": [{"for": ["0, (*N)₂(*NH)SiF, bond to *NH (a back bond)"], "about": "Plane-wave PAW DFT on slabs in the DFT code, with no zero-point terms. A learned potential proposed the structures, r²SCAN+rVV10 converged them, and any other method is a single point on those. Where 17 saddles from the same search were set against experiments, mostly for small molecules on silicon and metals, r²SCAN+rVV10's energy from the gas was off by 0.38 eV on average (70% of their mean size), and too low in 16. Against seven measured activation energies of eliminations from silanes, halodisilanes and germanes in the gas, r²SCAN+rVV10 with zero-point terms was off by 0.18 eV on average (8%), and missed our mark on the changes between like reactions (0.28 eV off, or about 100% of their mean size). On those molecules ωB97M-V (7%) and CCSD(T) (5%) met our marks. The highest step of one atom's removal didn't predict the measured activation energies of eight whole etches of Si and SiO₂, and missed our mark. Three of those, all by halogens or their atoms, had a stage for which no path to a stable product was found, and the other five were off by 0.8 eV on average (about 80%). RPBE has no dispersion term, so can put a state that dispersion binds, as it does a large adsorbed molecule, far too high. The methods' agreement is therefore also counted without it. A value “on a cluster” is a hybrid's on the slab, corrected to the named method on a cluster that is cut from it, and so isn't independent of that hybrid's."}, {"for": ["1, (*N)₂SiF₂, bond to *N (a back bond)"], "about": "Plane-wave PAW DFT on slabs in the DFT code, with no zero-point terms. A learned potential proposed the structures, r²SCAN+rVV10 converged them, and any other method is a single point on those. Where 17 saddles from the same search were set against experiments, mostly for small molecules on silicon and metals, r²SCAN+rVV10's energy from the gas was off by 0.38 eV on average (70% of their mean size), and too low in 16. Against seven measured activation energies of eliminations from silanes, halodisilanes and germanes in the gas, r²SCAN+rVV10 with zero-point terms was off by 0.18 eV on average (8%), and missed our mark on the changes between like reactions (0.28 eV off, or about 100% of their mean size). On those molecules ωB97M-V (7%) and CCSD(T) (5%) met our marks. The highest step of one atom's removal didn't predict the measured activation energies of eight whole etches of Si and SiO₂, and missed our mark. Three of those, all by halogens or their atoms, had a stage for which no path to a stable product was found, and the other five were off by 0.8 eV on average (about 80%). RPBE has no dispersion term, so can put a state that dispersion binds, as it does a large adsorbed molecule, far too high. The methods' agreement is therefore also counted without it."}], "members": [{"member": "0, (*N)₂(*NH)SiF, bond to *NH (a back bond)", "note": "Its own record lists a doubt.", "r²SCAN+rVV10": 1.41, "CCSD(T) on a cluster": 1.37, "HSE06-D3(BJ)": 1.37, "rev-vdW-DF2": 1.49, "RPBE": 2.0, "ωB97M-V on a cluster": 1.61}, {"member": "1, (*N)₂SiF₂, bond to *N (a back bond)", "note": "Its own record lists a doubt.", "r²SCAN+rVV10": 0.46, "HSE06-D3(BJ)": 0.74, "rev-vdW-DF2": 0.6, "RPBE": 1.31}], "agreement": {"margin": 0.03, "all methods but CCSD(T) on a cluster and RPBE and ωB97M-V on a cluster": {"on_each_member's_sign": {"agree": 2, "disagree": 0}, "on_each_pair's_order": {"agree": 1, "disagree": 0}}, "all methods": {"on_each_member's_sign": {"agree": 2, "disagree": 0}, "on_each_pair's_order": {"agree": 1, "disagree": 0}}, "HSE06-D3(BJ) against r²SCAN+rVV10": {"on_each_member's_sign": {"agree": 2, "disagree": 0}, "on_each_pair's_order": {"agree": 1, "disagree": 0}, "mean_difference": 0.12, "mean_absolute_difference_as_percent_of_the_mean_size": 17.1, "mean_absolute_difference_in_changes_between_members_as_percent_of_their_mean_size": 33.7}, "rev-vdW-DF2 against r²SCAN+rVV10": {"on_each_member's_sign": {"agree": 2, "disagree": 0}, "on_each_pair's_order": {"agree": 1, "disagree": 0}, "mean_difference": 0.11, "mean_absolute_difference_as_percent_of_the_mean_size": 11.8, "mean_absolute_difference_in_changes_between_members_as_percent_of_their_mean_size": 6.3}, "RPBE against r²SCAN+rVV10": {"on_each_member's_sign": {"agree": 2, "disagree": 0}, "on_each_pair's_order": {"agree": 1, "disagree": 0}, "mean_difference": 0.72, "mean_absolute_difference_as_percent_of_the_mean_size": 77.0, "mean_absolute_difference_in_changes_between_members_as_percent_of_their_mean_size": 27.4}}}, {"quantity": "the largest rise on the whole way from the reactants to the products, any desorption included, in eV", "methods_and_checks": [{"for": ["0, (*N)₂(*NH)SiF, bond to *NH (a back bond)"], "about": "Plane-wave PAW DFT on slabs in the DFT code, with no zero-point terms. A learned potential proposed the structures, r²SCAN+rVV10 converged them, and any other method is a single point on those. Where 17 saddles from the same search were set against experiments, mostly for small molecules on silicon and metals, r²SCAN+rVV10's energy from the gas was off by 0.38 eV on average (70% of their mean size), and too low in 16. Against seven measured activation energies of eliminations from silanes, halodisilanes and germanes in the gas, r²SCAN+rVV10 with zero-point terms was off by 0.18 eV on average (8%), and missed our mark on the changes between like reactions (0.28 eV off, or about 100% of their mean size). On those molecules ωB97M-V (7%) and CCSD(T) (5%) met our marks. The highest step of one atom's removal didn't predict the measured activation energies of eight whole etches of Si and SiO₂, and missed our mark. Three of those, all by halogens or their atoms, had a stage for which no path to a stable product was found, and the other five were off by 0.8 eV on average (about 80%). RPBE has no dispersion term, so can put a state that dispersion binds, as it does a large adsorbed molecule, far too high. The methods' agreement is therefore also counted without it. A value “on a cluster” is a hybrid's on the slab, corrected to the named method on a cluster that is cut from it, and so isn't independent of that hybrid's."}, {"for": ["1, (*N)₂SiF₂, bond to *N (a back bond)"], "about": "Plane-wave PAW DFT on slabs in the DFT code, with no zero-point terms. A learned potential proposed the structures, r²SCAN+rVV10 converged them, and any other method is a single point on those. Where 17 saddles from the same search were set against experiments, mostly for small molecules on silicon and metals, r²SCAN+rVV10's energy from the gas was off by 0.38 eV on average (70% of their mean size), and too low in 16. Against seven measured activation energies of eliminations from silanes, halodisilanes and germanes in the gas, r²SCAN+rVV10 with zero-point terms was off by 0.18 eV on average (8%), and missed our mark on the changes between like reactions (0.28 eV off, or about 100% of their mean size). On those molecules ωB97M-V (7%) and CCSD(T) (5%) met our marks. The highest step of one atom's removal didn't predict the measured activation energies of eight whole etches of Si and SiO₂, and missed our mark. Three of those, all by halogens or their atoms, had a stage for which no path to a stable product was found, and the other five were off by 0.8 eV on average (about 80%). RPBE has no dispersion term, so can put a state that dispersion binds, as it does a large adsorbed molecule, far too high. The methods' agreement is therefore also counted without it."}], "members": [{"member": "0, (*N)₂(*NH)SiF, bond to *NH (a back bond)", "note": "Its own record lists a doubt.", "r²SCAN+rVV10": 1.41, "CCSD(T) on a cluster": 1.37, "HSE06-D3(BJ)": 1.37, "rev-vdW-DF2": 1.49, "RPBE": 2.17, "ωB97M-V on a cluster": 1.61}, {"member": "1, (*N)₂SiF₂, bond to *N (a back bond)", "note": "Its own record lists a doubt.", "r²SCAN+rVV10": 0.46, "HSE06-D3(BJ)": 0.74, "rev-vdW-DF2": 0.6, "RPBE": 1.31}], "agreement": {"margin": 0.03, "all methods but CCSD(T) on a cluster and RPBE and ωB97M-V on a cluster": {"on_each_member's_sign": {"agree": 2, "disagree": 0}, "on_each_pair's_order": {"agree": 1, "disagree": 0}}, "all methods": {"on_each_member's_sign": {"agree": 2, "disagree": 0}, "on_each_pair's_order": {"agree": 1, "disagree": 0}}, "HSE06-D3(BJ) against r²SCAN+rVV10": {"on_each_member's_sign": {"agree": 2, "disagree": 0}, "on_each_pair's_order": {"agree": 1, "disagree": 0}, "mean_difference": 0.12, "mean_absolute_difference_as_percent_of_the_mean_size": 17.1, "mean_absolute_difference_in_changes_between_members_as_percent_of_their_mean_size": 33.7}, "rev-vdW-DF2 against r²SCAN+rVV10": {"on_each_member's_sign": {"agree": 2, "disagree": 0}, "on_each_pair's_order": {"agree": 1, "disagree": 0}, "mean_difference": 0.11, "mean_absolute_difference_as_percent_of_the_mean_size": 11.8, "mean_absolute_difference_in_changes_between_members_as_percent_of_their_mean_size": 6.3}, "RPBE against r²SCAN+rVV10": {"on_each_member's_sign": {"agree": 2, "disagree": 0}, "on_each_pair's_order": {"agree": 1, "disagree": 0}, "mean_difference": 0.805, "mean_absolute_difference_as_percent_of_the_mean_size": 86.1, "mean_absolute_difference_in_changes_between_members_as_percent_of_their_mean_size": 9.5}}}, {"quantity": "the saddle's energy from the gas, in eV", "methods_and_checks": [{"for": ["0, (*N)₂(*NH)SiF, bond to *NH (a back bond)"], "about": "Plane-wave PAW DFT on slabs in the DFT code, with no zero-point terms. A learned potential proposed the structures, r²SCAN+rVV10 converged them, and any other method is a single point on those. Where 17 saddles from the same search were set against experiments, mostly for small molecules on silicon and metals, r²SCAN+rVV10's energy from the gas was off by 0.38 eV on average (70% of their mean size), and too low in 16. Against seven measured activation energies of eliminations from silanes, halodisilanes and germanes in the gas, r²SCAN+rVV10 with zero-point terms was off by 0.18 eV on average (8%), and missed our mark on the changes between like reactions (0.28 eV off, or about 100% of their mean size). On those molecules ωB97M-V (7%) and CCSD(T) (5%) met our marks. The highest step of one atom's removal didn't predict the measured activation energies of eight whole etches of Si and SiO₂, and missed our mark. Three of those, all by halogens or their atoms, had a stage for which no path to a stable product was found, and the other five were off by 0.8 eV on average (about 80%). RPBE has no dispersion term, so can put a state that dispersion binds, as it does a large adsorbed molecule, far too high. The methods' agreement is therefore also counted without it. A value “on a cluster” is a hybrid's on the slab, corrected to the named method on a cluster that is cut from it, and so isn't independent of that hybrid's."}, {"for": ["1, (*N)₂SiF₂, bond to *N (a back bond)"], "about": "Plane-wave PAW DFT on slabs in the DFT code, with no zero-point terms. A learned potential proposed the structures, r²SCAN+rVV10 converged them, and any other method is a single point on those. Where 17 saddles from the same search were set against experiments, mostly for small molecules on silicon and metals, r²SCAN+rVV10's energy from the gas was off by 0.38 eV on average (70% of their mean size), and too low in 16. Against seven measured activation energies of eliminations from silanes, halodisilanes and germanes in the gas, r²SCAN+rVV10 with zero-point terms was off by 0.18 eV on average (8%), and missed our mark on the changes between like reactions (0.28 eV off, or about 100% of their mean size). On those molecules ωB97M-V (7%) and CCSD(T) (5%) met our marks. The highest step of one atom's removal didn't predict the measured activation energies of eight whole etches of Si and SiO₂, and missed our mark. Three of those, all by halogens or their atoms, had a stage for which no path to a stable product was found, and the other five were off by 0.8 eV on average (about 80%). RPBE has no dispersion term, so can put a state that dispersion binds, as it does a large adsorbed molecule, far too high. The methods' agreement is therefore also counted without it."}], "members": [{"member": "0, (*N)₂(*NH)SiF, bond to *NH (a back bond)", "note": "Its own record lists a doubt.", "r²SCAN+rVV10": 1.04, "CCSD(T) on a cluster": 1.18, "HSE06-D3(BJ)": 1.25, "rev-vdW-DF2": 1.19, "RPBE": 2.17, "ωB97M-V on a cluster": 1.48}, {"member": "1, (*N)₂SiF₂, bond to *N (a back bond)", "note": "Its own record lists a doubt.", "r²SCAN+rVV10": -0.02, "HSE06-D3(BJ)": 0.41, "rev-vdW-DF2": 0.19, "RPBE": 1.28}], "agreement": {"margin": 0.03, "all methods but CCSD(T) on a cluster and RPBE and ωB97M-V on a cluster": {"on_each_member's_sign": {"agree": 1, "disagree": 0, "too_close_to_tell": 1}, "on_each_pair's_order": {"agree": 1, "disagree": 0}}, "all methods": {"on_each_member's_sign": {"agree": 1, "disagree": 0, "too_close_to_tell": 1}, "on_each_pair's_order": {"agree": 1, "disagree": 0}}, "HSE06-D3(BJ) against r²SCAN+rVV10": {"on_each_member's_sign": {"agree": 1, "disagree": 0, "too_close_to_tell": 1}, "on_each_pair's_order": {"agree": 1, "disagree": 0}, "mean_difference": 0.32, "mean_absolute_difference_as_percent_of_the_mean_size": 60.4, "mean_absolute_difference_in_changes_between_members_as_percent_of_their_mean_size": 20.8}, "rev-vdW-DF2 against r²SCAN+rVV10": {"on_each_member's_sign": {"agree": 1, "disagree": 0, "too_close_to_tell": 1}, "on_each_pair's_order": {"agree": 1, "disagree": 0}, "mean_difference": 0.18, "mean_absolute_difference_as_percent_of_the_mean_size": 34.0, "mean_absolute_difference_in_changes_between_members_as_percent_of_their_mean_size": 5.7}, "RPBE against r²SCAN+rVV10": {"on_each_member's_sign": {"agree": 1, "disagree": 0, "too_close_to_tell": 1}, "on_each_pair's_order": {"agree": 1, "disagree": 0}, "mean_difference": 1.21, "mean_absolute_difference_as_percent_of_the_mean_size": 229.2, "mean_absolute_difference_in_changes_between_members_as_percent_of_their_mean_size": 16.0}}}, {"quantity": "the adsorption energy, in eV", "methods_and_checks": [{"for": ["0, (*N)₂(*NH)SiF, bond to *NH (a back bond)"], "about": "Plane-wave PAW DFT on slabs in the DFT code, with no zero-point terms. A learned potential proposed the structures, r²SCAN+rVV10 converged them, and any other method is a single point on those. Where 17 saddles from the same search were set against experiments, mostly for small molecules on silicon and metals, r²SCAN+rVV10's energy from the gas was off by 0.38 eV on average (70% of their mean size), and too low in 16. Against seven measured activation energies of eliminations from silanes, halodisilanes and germanes in the gas, r²SCAN+rVV10 with zero-point terms was off by 0.18 eV on average (8%), and missed our mark on the changes between like reactions (0.28 eV off, or about 100% of their mean size). On those molecules ωB97M-V (7%) and CCSD(T) (5%) met our marks. The highest step of one atom's removal didn't predict the measured activation energies of eight whole etches of Si and SiO₂, and missed our mark. Three of those, all by halogens or their atoms, had a stage for which no path to a stable product was found, and the other five were off by 0.8 eV on average (about 80%). RPBE has no dispersion term, so can put a state that dispersion binds, as it does a large adsorbed molecule, far too high. The methods' agreement is therefore also counted without it. A value “on a cluster” is a hybrid's on the slab, corrected to the named method on a cluster that is cut from it, and so isn't independent of that hybrid's."}, {"for": ["1, (*N)₂SiF₂, bond to *N (a back bond)"], "about": "Plane-wave PAW DFT on slabs in the DFT code, with no zero-point terms. A learned potential proposed the structures, r²SCAN+rVV10 converged them, and any other method is a single point on those. Where 17 saddles from the same search were set against experiments, mostly for small molecules on silicon and metals, r²SCAN+rVV10's energy from the gas was off by 0.38 eV on average (70% of their mean size), and too low in 16. Against seven measured activation energies of eliminations from silanes, halodisilanes and germanes in the gas, r²SCAN+rVV10 with zero-point terms was off by 0.18 eV on average (8%), and missed our mark on the changes between like reactions (0.28 eV off, or about 100% of their mean size). On those molecules ωB97M-V (7%) and CCSD(T) (5%) met our marks. The highest step of one atom's removal didn't predict the measured activation energies of eight whole etches of Si and SiO₂, and missed our mark. Three of those, all by halogens or their atoms, had a stage for which no path to a stable product was found, and the other five were off by 0.8 eV on average (about 80%). RPBE has no dispersion term, so can put a state that dispersion binds, as it does a large adsorbed molecule, far too high. The methods' agreement is therefore also counted without it."}], "members": [{"member": "0, (*N)₂(*NH)SiF, bond to *NH (a back bond)", "note": "Its own record lists a doubt.", "r²SCAN+rVV10": -0.37, "CCSD(T) on a cluster": -0.19, "HSE06-D3(BJ)": -0.12, "rev-vdW-DF2": -0.29, "RPBE": 0.17, "ωB97M-V on a cluster": -0.13}, {"member": "1, (*N)₂SiF₂, bond to *N (a back bond)", "note": "Its own record lists a doubt.", "r²SCAN+rVV10": -0.48, "HSE06-D3(BJ)": -0.33, "rev-vdW-DF2": -0.41, "RPBE": -0.03}], "agreement": {"margin": 0.03, "all methods but CCSD(T) on a cluster and RPBE and ωB97M-V on a cluster": {"on_each_member's_sign": {"agree": 2, "disagree": 0}, "on_each_pair's_order": {"agree": 1, "disagree": 0}}, "all methods": {"on_each_member's_sign": {"agree": 0, "disagree": 1, "too_close_to_tell": 1}, "on_each_pair's_order": {"agree": 1, "disagree": 0}}, "HSE06-D3(BJ) against r²SCAN+rVV10": {"on_each_member's_sign": {"agree": 2, "disagree": 0}, "on_each_pair's_order": {"agree": 1, "disagree": 0}, "mean_difference": 0.2, "mean_absolute_difference_as_percent_of_the_mean_size": 47.1, "mean_absolute_difference_in_changes_between_members_as_percent_of_their_mean_size": 90.9}, "rev-vdW-DF2 against r²SCAN+rVV10": {"on_each_member's_sign": {"agree": 2, "disagree": 0}, "on_each_pair's_order": {"agree": 1, "disagree": 0}, "mean_difference": 0.075, "mean_absolute_difference_as_percent_of_the_mean_size": 17.6, "mean_absolute_difference_in_changes_between_members_as_percent_of_their_mean_size": 9.1}, "RPBE against r²SCAN+rVV10": {"on_each_member's_sign": {"agree": 0, "disagree": 1, "too_close_to_tell": 1}, "on_each_pair's_order": {"agree": 1, "disagree": 0}, "mean_difference": 0.495, "mean_absolute_difference_as_percent_of_the_mean_size": 116.5, "mean_absolute_difference_in_changes_between_members_as_percent_of_their_mean_size": 81.8}}}, {"quantity": "the reaction energy, in eV", "methods_and_checks": [{"for": ["0, (*N)₂(*NH)SiF, bond to *NH (a back bond)"], "about": "Plane-wave PAW DFT on slabs in the DFT code, with no zero-point terms. A learned potential proposed the structures, r²SCAN+rVV10 converged them, and any other method is a single point on those. Where 17 saddles from the same search were set against experiments, mostly for small molecules on silicon and metals, r²SCAN+rVV10's energy from the gas was off by 0.38 eV on average (70% of their mean size), and too low in 16. Against seven measured activation energies of eliminations from silanes, halodisilanes and germanes in the gas, r²SCAN+rVV10 with zero-point terms was off by 0.18 eV on average (8%), and missed our mark on the changes between like reactions (0.28 eV off, or about 100% of their mean size). On those molecules ωB97M-V (7%) and CCSD(T) (5%) met our marks. The highest step of one atom's removal didn't predict the measured activation energies of eight whole etches of Si and SiO₂, and missed our mark. Three of those, all by halogens or their atoms, had a stage for which no path to a stable product was found, and the other five were off by 0.8 eV on average (about 80%). RPBE has no dispersion term, so can put a state that dispersion binds, as it does a large adsorbed molecule, far too high. The methods' agreement is therefore also counted without it. A value “on a cluster” is a hybrid's on the slab, corrected to the named method on a cluster that is cut from it, and so isn't independent of that hybrid's."}, {"for": ["1, (*N)₂SiF₂, bond to *N (a back bond)"], "about": "Plane-wave PAW DFT on slabs in the DFT code, with no zero-point terms. A learned potential proposed the structures, r²SCAN+rVV10 converged them, and any other method is a single point on those. Where 17 saddles from the same search were set against experiments, mostly for small molecules on silicon and metals, r²SCAN+rVV10's energy from the gas was off by 0.38 eV on average (70% of their mean size), and too low in 16. Against seven measured activation energies of eliminations from silanes, halodisilanes and germanes in the gas, r²SCAN+rVV10 with zero-point terms was off by 0.18 eV on average (8%), and missed our mark on the changes between like reactions (0.28 eV off, or about 100% of their mean size). On those molecules ωB97M-V (7%) and CCSD(T) (5%) met our marks. The highest step of one atom's removal didn't predict the measured activation energies of eight whole etches of Si and SiO₂, and missed our mark. Three of those, all by halogens or their atoms, had a stage for which no path to a stable product was found, and the other five were off by 0.8 eV on average (about 80%). RPBE has no dispersion term, so can put a state that dispersion binds, as it does a large adsorbed molecule, far too high. The methods' agreement is therefore also counted without it."}], "members": [{"member": "0, (*N)₂(*NH)SiF, bond to *NH (a back bond)", "note": "Its own record lists a doubt.", "r²SCAN+rVV10": 0.68, "CCSD(T) on a cluster": 0.81, "HSE06-D3(BJ)": 0.76, "rev-vdW-DF2": 0.89, "RPBE": 1.85, "ωB97M-V on a cluster": 0.81}, {"member": "1, (*N)₂SiF₂, bond to *N (a back bond)", "note": "Its own record lists a doubt. It's to the lowest product found, which is at another bond or site than the path. The path's own is -0.83 eV in r²SCAN+rVV10. The lowest product also has Si85–N99 parted, which its energy includes.", "r²SCAN+rVV10": -0.9, "HSE06-D3(BJ)": -0.69, "rev-vdW-DF2": -0.63, "RPBE": 0.15}], "agreement": {"margin": 0.03, "all methods but CCSD(T) on a cluster and RPBE and ωB97M-V on a cluster": {"on_each_member's_sign": {"agree": 2, "disagree": 0}, "on_each_pair's_order": {"agree": 1, "disagree": 0}}, "all methods": {"on_each_member's_sign": {"agree": 1, "disagree": 1}, "on_each_pair's_order": {"agree": 1, "disagree": 0}}, "HSE06-D3(BJ) against r²SCAN+rVV10": {"on_each_member's_sign": {"agree": 2, "disagree": 0}, "on_each_pair's_order": {"agree": 1, "disagree": 0}, "mean_difference": 0.145, "mean_absolute_difference_as_percent_of_the_mean_size": 18.4, "mean_absolute_difference_in_changes_between_members_as_percent_of_their_mean_size": 8.2}, "rev-vdW-DF2 against r²SCAN+rVV10": {"on_each_member's_sign": {"agree": 2, "disagree": 0}, "on_each_pair's_order": {"agree": 1, "disagree": 0}, "mean_difference": 0.24, "mean_absolute_difference_as_percent_of_the_mean_size": 30.4, "mean_absolute_difference_in_changes_between_members_as_percent_of_their_mean_size": 3.8}, "RPBE against r²SCAN+rVV10": {"on_each_member's_sign": {"agree": 1, "disagree": 1}, "on_each_pair's_order": {"agree": 1, "disagree": 0}, "mean_difference": 1.11, "mean_absolute_difference_as_percent_of_the_mean_size": 140.5, "mean_absolute_difference_in_changes_between_members_as_percent_of_their_mean_size": 7.6}}}]}